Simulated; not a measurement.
{"formula": "Fe2TiO4", "space_group": "Imma", "property": "relaxed structure and ground state", "method": {"name": "PBEsol", "program": "VASP 6.6.1", "in_general": "The crystal is relaxed with density functional theory in VASP, a plane-wave PAW code, using PBEsol, a GGA functional, with spin. DFT starts from a learned potential's guess (PET-MAD or PET-OMat) where that lies near the starting structure, and from the starting structure too where the guess goes far. A few collinear magnetic orders are tried wherever a moment survives, and the relaxation keeps the starting symmetry unless such an order lowers it. All this is at 0 K, for perfectly ordered crystals, without zero-point energy, spin–orbit coupling, a Hubbard U or long-range dispersion forces. VASP gives the energies, forces and stresses, and our own optimiser moves the atoms and the cell, with the stress corrected for the finite cutoff.", "caveats": ["The ground state's runs didn't search the filling of the open d or f shell, so a state of lower energy, perhaps with a gap, may have been missed.", "The real crystal is a cubic inverse spinel, with Ti and Fe mixed on the octahedral sites. This is an ordered model of it, in Imma, whose a and b axes lie at 45° to the cube's."]}, "structure": {"cell": {"a": 5.757, "b": 5.964, "c": 8.424}, "sites": [["Fe", "4c", 0.25, 0.25, 0.25], ["Fe", "4e", 0, 0.25, 0.6368], ["Ti", "4a", 0, 0, 0], ["O", "8h", 0, 0.0089, 0.2361], ["O", "8i", 0.2345, 0.25, 0.0036]], "relaxed_in": "PBEsol", "starting_structure": "a guess, made by putting its elements into the structure of NiFe2O4 from the Materials Project", "before_relaxation": {"space_group": "Imma", "cell": {"a": 6.054, "b": 6.057, "c": 8.507}, "sites": [["Fe", "4c", 0.25, 0.25, 0.25], ["Fe", "4e", 0, 0.25, 0.6225], ["Ti", "4a", 0, 0, 0], ["O", "8h", 0, 0.0135, 0.2477], ["O", "8i", 0.2404, 0.25, 0.0084]]}}, "values": {"volume_Å3_per_atom": 10.33, "density_g_per_cm3": 5.13, "formation_energy_eV_per_atom": -1.866, "band_gap_eV": 0.0, "magnetic_order": "ferrimagnetic", "net_spin_moment_μB_per_formula_unit": 0.27, "largest_atomic_spin_moment_μB": 3.05}, "notes_on_the_results": {"notes": ["Relaxed Fe₂TiO₄: space group Imma, 14 atoms in the primitive cell, 10.33 Å³ per atom, 5.13 g/cm³", "Neighbours: Fe1 has 6 O (4 at 2.04 and 2 at 2.08 Å) [FeO₆ octahedron, angles 85 to 95°]. Fe2 has 4 O (2 at 1.88 and 2 at 1.93 Å) [FeO₄ tetrahedron]. Ti has 6 O (2 at 1.99 and 4 at 2.01 Å) [TiO₆ octahedron, angles 84 to 96°]. O1 has 3 Fe (1 at 1.88 and 2 at 2.04 Å) and 1 Ti at 1.99 Å. O2 has 2 Fe at 1.93 and 2.08 Å and 2 Ti at 2.01 Å. The shortest Fe–Fe distance is 2.88 Å, Fe–Ti 2.95 Å and Ti–Ti 2.98 Å.", "DFT ends in this structure both from the starting structure and from a learned potential's guess.", "Formation energy: −1.866 eV per atom, from hcp Fe (space group P6_3/mmc, antiferromagnetic in PBEsol, unlike the real metal; PBEsol puts this form 36 meV per atom lower than bcc Fe), ω-Ti (space group P6/mmm; PBEsol puts this form 14 meV per atom lower than hcp Ti) and O₂ molecules.", "Magnetism: ferrimagnetic, with a net moment of 0.27 μB per formula unit (μ₀M = 0.044 T). Spins are parallel out to 2.88 Å, and opposed in all of the Fe1–Fe2 pairs at 3.45 Å and in none of the Fe2–Fe2 pairs at 3.45 Å. The moments within atomic spheres, whose radii are about 0.4 of each atom's shortest bond and so grow with it, are Fe1 −3.05, Fe2 3.04 μB.", "This is the lowest state found from 25 collinear starts. On one structure close to the final one, rougher runs with fewer k-points give the states these energies in meV per Fe, by the share of pairs that are opposed: this order (none of Fe1–Fe1 at 2.88 Å, all of Fe1–Fe2 at 3.45 Å and all at 3.56 Å), −153; none of Fe1–Fe1 at 2.88 Å, all of Fe1–Fe2 at 3.45 Å and none at 3.56 Å, −111; half of Fe1–Fe1 at 2.88 Å, 3/4 of Fe1–Fe2 at 3.45 Å and 3/4 at 3.56 Å, −81; all of Fe1–Fe1 at 2.88 Å, half of Fe1–Fe2 at 3.45 Å and half at 3.56 Å, −62; parallel, 0. With each relaxed and with the full k-points, this state lies 115 meV per Fe below parallel spins. The list leaves out further states, from −31 up.", "Band gap (PBEsol): none, so it is a metal. The density of states at the Fermi level, averaged over about 0.1 eV, is 0.86 per eV per atom. Its spin polarisation is 10%, in favour of the minority spin."]}, "run_times": {"this_calculation": ["The learned potential PET-OMat, first guess at the structure, which DFT may not use (14 atoms): 14 s on 4 vCPUs (AMD EPYC).", "VASP, PBEsol single point, 28 runs (14 atoms): from 56 s (3×3×3 k-mesh, spin-polarised, light settings) to 28 min (5×5×5 k-mesh, spin-polarised, light settings) on 16 vCPUs, summing to 1.8 h.", "VASP, PBEsol single point, 22 runs (28 atoms, spin-polarised, light settings): from 3.9 min to 93 min (both of those: 64 k-points) on 32 vCPUs, summing to 7.0 h.", "The learned potential PET-OMat, finite-difference Hessian to precondition DFT's relaxation, 12 runs: from 9 s (14 atoms) to 14 s (28 atoms) on 4 vCPUs, summing to 2.1 min.", "VASP, PBEsol relaxation, 9 runs (14 atoms, spin-polarised): from 7.6 min (5×5×5 k-mesh, 3 steps) to 44 min (5×5×5 k-mesh, 11 steps) on 16 vCPUs, summing to 3.3 h.", "VASP, PBEsol relaxation, 3 runs (28 atoms, spin-polarised): from 27 min (75 k-points, 3 steps) to 3.8 h (72 k-points, 24 steps) on 32 vCPUs (AMD EPYC), summing to 6.0 h.", "VASP, PBEsol single point with band energies (14 atoms, 7×7×7 k-mesh, bands at 153 k-points, spin-polarised): 19 min on 16 vCPUs (AMD EPYC).", "Together these used 502 vCPU-hours."]}}